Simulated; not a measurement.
{"formula": "MgCd4S5", "space_group": "R3m", "property": "large polarons", "method": {"name": "r²SCAN+rVV10, by Fröhlich's model and Feynman's solution of it, from the band masses, the Born charges and the vibrations at Γ, with the response to a field in r²SCAN", "program": "dft", "known_error": "In our tests on six simple semiconductors and halides, the electrons' coupling lay within 20% of the value that follows from measurements in five (listed by Devreese, arXiv:cond-mat/0004497) and was half of it in CuCl (whose measured phonon we took from memory), and holes, edges of d or f bands and compounds of Pb, Bi or Po weren't tested."}, "notes": ["Masses are in electron masses, at the polar phonons' energy from each band edge, and α is the Fröhlich coupling. The model leaves out short-range forces, which can trap a carrier whatever its α.", "The remaining notes are on the crystal's structure and ground state.", "The gap in r²SCAN+rVV10 is typically 20 to 30% too narrow, by our tests."], "values": {"electron_frohlich_coupling": 0.605, "electron_polaron_binding_meV": 24, "electron_polaron_mass_m_e": 0.21, "hole_frohlich_coupling": 1.51, "hole_polaron_binding_meV": 60, "hole_polaron_mass_m_e": 1.7, "mean_longitudinal_polar_phonon_meV": 39}, "structure": {"cell": {"a": 4.108, "c": 50.327}, "sites": [["Mg", "3a", 0, 0, 0], ["Cd", "3a", 0, 0, 0.2], ["Cd", "3a", 0, 0, 0.398], ["Cd", "3a", 0, 0, 0.6008], ["Cd", "3a", 0, 0, 0.7991], ["S", "3a", 0, 0, 0.1497], ["S", "3a", 0, 0, 0.3476], ["S", "3a", 0, 0, 0.5506], ["S", "3a", 0, 0, 0.7488], ["S", "3a", 0, 0, 0.9516]], "relaxed_in": "r²SCAN+rVV10", "starting_structure": "a calculated one from the Alexandria database"}, "ground_state": {"method": "r²SCAN+rVV10", "program": "dft", "energy_above_hull_meV_per_atom": 16, "magnetic_order": "none"}, "notes_on_the_results": {"notes": ["ε∞ is 5.09 and ε₀ is 8.25, and 1/ε∞ − 1/ε₀, as a mean over directions, is 0.0754. The longitudinal polar modes that screen most lie between 35 and 48 meV.", "Electrons, at Γ: the conductivity mass is 0.19, and α uses ⟨√m⟩² = 0.18. Summed over the polar modes, α is 0.60, and with a mean phonon of 39 meV the length √(ħ/2mω) is 23.1 Å. The polaron is bound by 23.8 meV, and its mass is 0.21.", "Holes, at Γ: the conductivity mass is 1.2, and α uses ⟨√m⟩² = 1.1, over 2 bands. Summed over the polar modes, α is 1.51, and with a mean phonon of 39 meV the length √(ħ/2mω) is 9.2 Å. The polaron is bound by 60.2 meV, and its mass is 1.7. With the band's anisotropy, the coupling adds to the polaron's mass, to first order, as α = 1.98 would in a round band. The bands' mixing, which is left out, would make the polaron heavier. By direction and band, the masses run from about 0.17 to 9.3 or more, so one mass stands for them only roughly.", "Each band within 0.12 eV of an edge is calculated out to 0.4 Å⁻¹ from it, and interpolated smoothly between the calculated directions. The conductivity mass is from the carriers' mean squared speed in those bands, by Boltzmann's weights. Their kT is set to two fifths of the phonons' energy, so that a parabolic band's current would be carried at that energy.", "For the coupling and the range of masses, a band is taken as a parabola in each direction, which understates α and the polaron's mass where it flattens further out. Where it doesn't reach the phonons' energy, the parabola is fitted where it comes nearest to that, and is rough. In the coupling, a split-off band counts by its Boltzmann factor at 300 K, or is left out if it's over 0.04 eV away and flat in some direction. A polaron's mass is the conductivity mass times the factor that Feynman's whole solution gives for the ellipsoid that best fits its band."]}, "run_times": {"this_property": ["r²SCAN+rVV10 finite-difference Γ-point phonons with their ground state (10 atoms, 100 k-points): 7.1 min on 16 vCPUs (AMD EPYC).", "r²SCAN DFPT permittivity and Born charges with their ground state (10 atoms, 100 k-points, 240-point k-mesh for the field's response in a reduced basis): 2.9 min on 16 vCPUs (AMD EPYC).", "r²SCAN+rVV10 single point with band energies, 2 runs (10 atoms, 49 k-points): 39 s (bands at 56 k-points) and 2.1 min (bands at 169 k-points) on 4 vCPUs (Intel Xeon).", "Together these used 2.8 vCPU-hours."]}}